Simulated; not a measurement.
{"formula": "Sc2Rh3Si5", "space_group": "C2/c", "property": "Bader charges", "method": {"name": "r²SCAN, with Bader's analysis of the density", "program": "our DFT code", "known_error": "In our tests on over 100 crystals, our DFT code's and VASP's mean charges of an element differed by 0.01 e in the median, and by about 0.3 e at most, in perchlorates, where our DFT code's match a calculation with all the electrons."}, "notes": ["Sites are numbered by element in the order of the structure's list, and are given only where an element's atoms differ by 0.05 e or more.", "A Bader charge is not an oxidation state: in a salt it's usually smaller, and in an alloy it also counts how the atoms share the space.", "Our own script averages the atoms' charges, and gives any maximum of the density on a bond between two like atoms of a non-metal or metalloid to those atoms.", "Electrons between the atoms, as in an electride, count as an atom's unless the density has a maximum there."], "values": {"mean_charges_e": {"Sc": 1.62, "Rh": -1.54, "Si": 0.27}, "charges_of_unlike_sites_e": {"Rh1": -1.09, "Rh2": -1.76, "Si1": 0.68, "Si2": 0.01, "Si3": 0.38, "Si4": 0.15}, "mean_basin_volumes_Å3": {"Sc": 11.3, "Rh": 20.2, "Si": 14.1}}, "structure": {"cell": {"a": 10.795, "b": 11.608, "c": 5.526, "beta": 117.29}, "sites": [["Sc", "8f", 0.2309, 0.137, 0.2378], ["Rh", "4e", 0, 0.5016, 0.25], ["Rh", "8f", 0.0999, 0.1408, 0.6287], ["Si", "4e", 0, 0.0147, 0.25], ["Si", "4e", 0, 0.2764, 0.25], ["Si", "4e", 0, 0.7073, 0.25], ["Si", "8f", 0.1659, 0.3974, 0.1635]], "relaxed_in": "r²SCAN", "starting_structure": "a calculated one from the Open Quantum Materials Database"}, "ground_state": {"method": "r²SCAN", "program": "our DFT code", "energy_above_hull_meV_per_atom": 12, "magnetic_order": "none"}, "run_times": {"this_property": ["Our DFT code, r²SCAN single point with Bader charges (20 atoms, 288 k-points): 27 s on 16 vCPUs (AMD EPYC)."]}}